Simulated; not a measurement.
{"formula": "TiW", "space_group": "Fd-3m", "property": "shifts of the vibrations at Γ with pressure", "method": {"name": "harmonic modes at Γ, from force constants by displacements in r²SCAN, in cells with 2% less and more volume, with the shape and atoms relaxed, in the same magnetic order", "program": "The DFT code, with our own scripts for the modes and their slopes", "known_error": "In our only test on a metal, Sb, the slope was nearly twice the measured one, while in 14 insulators without moments, half of 62 measured slopes, all under 10 cm⁻¹ per GPa, were met within 0.4."}, "notes": ["A Grüneisen parameter is −d ln ν/d ln V, and a slope is that times the frequency over the bulk modulus, both at zero pressure and 0 K.", "In our tests, two codes' Grüneisen parameters differed by up to 0.15 for lines above 170 cm⁻¹, and mostly by up to 0.4 for those from 90 to 150, and none under 90 was compared. For a line near 90 cm⁻¹ that pressure softens fast, they were −5.9 and −4.4.", "The k-points can move a metal's low modes far: in our tests a denser mesh raised one by half in one metal, and made a large imaginary one real in another.", "The values leave out spin–orbit coupling.", "The remaining notes are on the crystal's structure and ground state.", "r²SCAN can give a metal moments that are too large, or that the real one lacks, and can choose the wrong order."], "caution": "Some of these results are doubtful; see the notes after them.", "values": {"highest_mode_slope_cm-1_per_GPa": 1.0, "highest_mode_gruneisen_parameter": 0.68, "least_gruneisen_parameter_of_modes_from_50_cm-1": 0.68, "modes": [{"frequency_cm-1": 117, "symmetry": "T2g", "allowed_in": "Raman", "gruneisen_parameter": 7.5, "slope_cm-1_per_GPa": 4.8, "kinetic_energy_and_motion": "W 93%"}, {"frequency_cm-1": 187, "symmetry": "T1u", "allowed_in": "infrared", "gruneisen_parameter": 1.95, "slope_cm-1_per_GPa": 2.0, "kinetic_energy_and_motion": "Ti 79%, W 21%"}, {"frequency_cm-1": 265, "symmetry": "T2g", "allowed_in": "Raman", "gruneisen_parameter": 0.68, "slope_cm-1_per_GPa": 1.0, "kinetic_energy_and_motion": "Ti 93%"}], "bulk_modulus_GPa": 181}, "structure": {"origin_choice": 2, "cell": {"a": 6.366}, "sites": [["Ti", "8a", 0.125, 0.125, 0.125], ["W", "8b", 0.375, 0.375, 0.375]], "relaxed_in": "r²SCAN", "starting_structure": "an ordered model of a disordered alloy, made by putting other elements into a structure from the Materials Project or the Crystallography Open Database and relaxing it with the learned potential PET-OMat"}, "ground_state": {"method": "r²SCAN", "program": "dft", "energy_above_hull_meV_per_atom": 36, "magnetic_order": "ferromagnetic"}, "notes_on_the_results": {"notes": ["If it's really a metal, free electrons largely hide the infrared lines.", "A separate calculation of its harmonic spectrum, by frozen waves, found no imaginary mode at its own wavevectors."]}, "run_times": {"this_property": ["r²SCAN relaxation in a fixed cell, 3 runs (4 atoms, 15×15×15 k-mesh, spin-polarised, 1 step): 6 to 8 s each on 16 vCPUs (AMD EPYC), summing to 21 s.", "r²SCAN finite-difference Γ-point phonons with their ground state, 3 runs (4 atoms, 15×15×15 k-mesh, spin-polarised): 71 s to 1.7 min each on 16 vCPUs (AMD EPYC), summing to 4.2 min.", "Together these used 72 vCPU-minutes."]}}